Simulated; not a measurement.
{"case": "In in place of Si at the interface of MoSi₂(001) on Si(110)", "method": "The results below are calculated by density functional theory, and not measured. Each follows the name of its functional. The learned potential PET-MAD relaxed 200 starting structures. From its lowest, undistorted sites and displacements of the best, r²SCAN in our DFT code (PAW, 500 eV, Gaussian smearing of 0.1 eV) relaxed 21 to 0.02 eV/Å on a shifted 3×3 k-mesh, and gave the listed sites' values on 6×5. The slab has a dipole correction. Its two ends are held, at the distance that PET-MAD's relaxation or else the clean cell gave, unless r²SCAN's stress across it was over 0.3 GPa and so reset that. HSE06, also in our DFT code, ran on the whole cell at r²SCAN's structures. Its value is its difference from r²SCAN on 4×3, added to r²SCAN's. Taking that on 3×3 instead moves the energies and shifts that are given by up to 0.03 eV. For 4 of HSE06's sites our DFT code warned that a state with a gap or unpaired electrons might lie lower, which wasn't pursued. Band edges are the bulk crystal's in the same functional, placed in the cell by the potential at its atoms. For the lower density, only each region's lowest site, and any undistorted rival of a distorted one, were relaxed again by r²SCAN in a wider cell, with spin where they had it and values on 3×3. The meshes leave a change of under about 0.03 eV between the densities unresolved. A site has spin only where a moment is given. Nothing has spin–orbit coupling.", "check_against_measurements": "This method failed its check against measurements: r²SCAN missed 14 segregation and partition energies at silicides and germanides by 0.46 eV (root mean square), against 0.28 eV for guessing zero, though nearly all of those rest on one study each and about half weren't at equilibrium. Its shifts at the lowest site missed 22 measured changes in the effective barrier, mostly at unknown densities of dopant, by 0.26 eV, against 0.29 eV for guessing no change, and had the right sign for only 11 of the 15 that were 0.1 eV or more. No measurement tested the segregation energy from the semiconductor's interior, which site is lowest, the barriers themselves, or any value in HSE06 or at the lower density.", "numerical_checks": "In 24 cases at contacts, r²SCAN single points in VASP came within 0.08 eV of our DFT code's for one segregation energy each and any shift, and a finer k-mesh moved those by up to 0.04 eV. A longer search found no lower site for that energy but for a form of Se in Si that only a dense sheet can take. A slab thinner by a fifth moved four dopants' energies at one contact by up to 0.07 eV from the semiconductor's interior and 0.13 eV from the metal's.", "limits": "This is one ordered interface at 0 K, with one dopant atom in each cell. It has no steps, dislocations, vacancies, clusters or second phases, which can dominate a real sample, and nothing tests whether so much of the dopant would dissolve.", "interface": "Calculated figures here are r²SCAN's, unless another method is named. MoSi₂ (C11b, space group I4/mmm, with a = 3.20 and c = 7.82 Å before straining) is laid with its (001) face on Si(110), and its [0 1 0] direction along the semiconductor's [1 −1 1]. The semiconductor has r²SCAN's own lattice, and the contact is strained to fit it, by −1.8% along that direction and +4.1% across it. That leaves it under a mean tension of 3.4 GPa, which a relaxed film lacks. That stress lowers a dopant's energy inside the contact by about 0.11 eV for each 5 Å³ that it adds, and does the opposite for one that shrinks the crystal. This orientation was picked because it fits a small cell, and needn't be the one in which a real film grows. The Si ends in a plane of 4 Si (a whole one has 6). The next plane has 3 Si, and the one over it 6 Mo. The bonds from the semiconductor to the contact, up to 1.2 times the sum of the covalent radii, are 12 Si–Mo of 2.51 to 2.69 Å and 6 Si–Si of 2.34 to 2.65 Å. The slab has 29 Å of the semiconductor under 16 Å of the contact. The contact's far face is held on the strained crystal's sites, and is bare. Hydrogen closes every bond of the semiconductor's far face. The learned potential PET-MAD searched over where each crystal ends and how the two lie, with single atoms of Mo and Si added or removed, and r²SCAN relaxed 5 of its lowest structures. The lowest of those was taken. Short anneals with that potential then found no lower arrangement of the same atoms. The search may have missed a lower structure, and kept only abrupt ones, so any mixing or further reaction of the two crystals is left out. The structure wasn't compared with a measured one.", "definitions": "The segregation energy is that of the cell with In on the lowest site found at the interface, less that with it on the lowest found in one side's interior, both in place of Si. It is negative where the dopant prefers the interface, which reaches from about 3.3 Å under the boundary to 3.4 Å over it. The boundary is the height at which Si, below, meets MoSi₂. The energies in sites count from that lowest site at the interface. Every cell is neutral and has one dopant, so in an interior too the dopants form a sheet. Its carriers can pass to the other side, 1 to 2 nm away, so that reference isn't a bulk crystal's at a set Fermi level. The shift is the doped cell's barrier for electrons less the clean cell's, from the electrostatic potential at the deep atoms of each side, so that it includes any band bending in the first 1 to 2 nm. The barrier for holes changes by as much the other way. A barrier lies between the Fermi level and a band edge of bulk Si, and is negative where the Fermi level is in that band. In was also tried in place of Mo or as an interstitial, with DFT only where the potential put that near the lowest. Sites that replace different atoms are compared at the chemical potentials that the crystals Si and MoSi₂ set.", "warnings": ["In r²SCAN the fit leaves MoSi₂ under a mean tension of 3.4 GPa, which can move a misfitting dopant's energy there by tenths of an eV from a relaxed film's.", "Some of these results are doubtful; see the notes after them."], "dopant_density_in_1e14_per_cm2": 1.59, "segregation_energy_eV": {"from the interior of Si": {"r2SCAN": -1.43, "HSE06": -1.58}, "from the interior of MoSi₂": {"r2SCAN": -2.08, "HSE06": -2.16}}, "electron_barrier_shift_eV": {"r2SCAN": 0.02, "HSE06": 0.04}, "lowest_site_at_the_interface": {"relaxed_in": "r2SCAN", "place": "the first atomic layer of Si", "sort": "in place of Si", "height_over_the_boundary_A": -0.3, "neighbours": "3 Si at 2.56 to 3.03 Å and 4 Mo at 2.87 to 3.04 Å", "replaces_atom": 101, "moved_off_that_site_A": 0.5}, "partition_energy_eV": {"inside MoSi₂ less inside Si": {"r2SCAN": 0.65, "HSE06": 0.58}}, "barriers_eV": {"r2SCAN": {"clean": {"for electrons": 0.54, "for holes": 0.24}, "doped": {"for electrons": 0.56, "for holes": 0.22}}, "HSE06": {"clean": {"for electrons": 0.7, "for holes": 0.45}, "doped": {"for electrons": 0.74, "for holes": 0.41}}}, "at_a_lower_density_in_r2SCAN": {"dopant_density_in_1e14_per_cm2": 0.8, "segregation_energy_eV": {"from the interior of Si": -1.5, "from the interior of MoSi₂": -2.02}, "electron_barrier_shift_eV": 0.02, "neighbours_at_the_interface": "3 Si at 2.54 to 3.03 Å and 4 Mo at 2.86 to 3.04 Å"}, "sites": [{"relaxed_in": "r2SCAN", "place": "the interior of Si", "sort": "in place of Si", "height_over_the_boundary_A": -15.7, "neighbours": "4 Si at 2.53 to 2.56 Å", "replaces_atom": 56, "counts_as_the_interface": false, "energy_eV": {"r2SCAN": 1.43, "HSE06": 1.58}, "raises_the_upper_ends_levels_against_the_lowers_by_eV": {"r2SCAN": -0.28}}, {"relaxed_in": "r2SCAN", "place": "the fifth atomic layer of Si", "sort": "in place of Si", "height_over_the_boundary_A": -8.0, "neighbours": "4 Si at 2.53 to 2.55 Å", "replaces_atom": 84, "counts_as_the_interface": false, "energy_eV": {"r2SCAN": 1.31}, "raises_the_upper_ends_levels_against_the_lowers_by_eV": {"r2SCAN": -0.23}}, {"relaxed_in": "r2SCAN", "place": "the second atomic layer of Si", "sort": "in place of Si", "height_over_the_boundary_A": -2.2, "neighbours": "4 Si at 2.52 to 2.60 Å", "replaces_atom": 90, "counts_as_the_interface": true, "energy_eV": {"r2SCAN": 0.92, "HSE06": 0.97}, "electron_barrier_shift_eV": {"r2SCAN": 0.15, "HSE06": 0.24}}, {"relaxed_in": "r2SCAN", "place": "the first atomic layer of Si", "sort": "in place of Si", "height_over_the_boundary_A": -1.0, "neighbours": "4 Si at 2.55 to 2.78 Å and 1 Mo at 2.75 Å", "replaces_atom": 82, "moved_off_that_site_A": 0.9, "counts_as_the_interface": true, "energy_eV": {"r2SCAN": 0.79}, "electron_barrier_shift_eV": {"r2SCAN": 0.01}}, {"relaxed_in": "r2SCAN", "place": "the first atomic layer of Si", "sort": "in place of Si", "height_over_the_boundary_A": -0.3, "neighbours": "3 Si at 2.56 to 3.03 Å and 4 Mo at 2.87 to 3.04 Å", "replaces_atom": 101, "moved_off_that_site_A": 0.5, "counts_as_the_interface": true, "energy_eV": {"r2SCAN": 0.0, "HSE06": 0.0}, "electron_barrier_shift_eV": {"r2SCAN": 0.02, "HSE06": 0.04}}, {"relaxed_in": "r2SCAN", "place": "the first atomic layer of MoSi₂", "sort": "in place of Si", "height_over_the_boundary_A": -0.3, "neighbours": "3 Si at 2.48 to 3.05 Å and 4 Mo at 2.73 to 3.14 Å", "replaces_atom": 91, "moved_off_that_site_A": 0.4, "counts_as_the_interface": true, "energy_eV": {"r2SCAN": 0.62}, "electron_barrier_shift_eV": {"r2SCAN": 0.08}}, {"relaxed_in": "r2SCAN", "place": "the interior of MoSi₂", "sort": "in place of Si", "height_over_the_boundary_A": 7.9, "neighbours": "5 Si at 2.68 to 2.70 Å and 5 Mo at 2.70 to 2.75 Å", "replaces_atom": 162, "counts_as_the_interface": false, "energy_eV": {"r2SCAN": 2.08, "HSE06": 2.16}}], "change_in_an_electrons_potential_energy": {"about": "In r²SCAN, with the dopant on that lowest site: the median over the other atoms in slices of 4 Å, against the deep atoms of Si.", "height_over_the_boundary_A": [-29, -26, -22, -19, -15, -10, -6, -2, 2, 6, 11, 14], "eV": [0.0, 0.0, 0.0, 0.0, 0.0, -0.01, -0.01, -0.02, 0.04, 0.01, -0.01, -0.03]}, "structures": {"about": "Cartesian positions in Å, both relaxed in r²SCAN. The doped one has the lowest site at the interface, and began from PET-MAD's relaxed structure. Atoms count from 1.", "cell": [[3.8496, 5.4442, 0.0], [-7.6993, 5.4442, 0.0], [0.0, 0.0, 59.1566]], "boundary_z": 36.88, "held_atoms": [1, 2, 3, 4, 13, 14, 15, 16, 25, 26, 27, 28, 37, 38, 39, 40, 41, 42, 139, 140, 146, 147, 153, 154, 160, 161, 167, 168, 174, 175], "clean": ["Si -1.929 8.173 7.717", "Si -3.854 4.068 7.717", "Si -3.854 5.441 9.626", "Si -1.930 6.800 9.626", "Si -1.930 8.162 11.548", "Si -3.855 4.079 11.548", "Si -3.855 5.440 13.472", "Si -1.930 6.802 13.472", "Si -1.931 8.162 15.397", "Si -3.856 4.079 15.397", "Si -3.856 5.440 17.321", "Si -1.931 6.801 17.321", "Si 1.920 2.729 7.718", "Si -3.854 9.513 7.718", "Si 3.845 5.441 9.627", "Si -5.779 6.801 9.627", "Si 1.920 2.718 11.550", "Si -3.855 9.524 11.550", "Si 3.844 5.440 13.474", "Si -5.780 6.802 13.475", "Si 1.919 2.718 15.400", "Si -3.855 9.524 15.400", "Si 3.843 5.440 17.326", "Si -5.781 6.802 17.327", "Si -1.929 2.729 7.718", "Si -0.005 4.069 7.718", "Si -0.005 5.441 9.627", "Si 1.920 6.801 9.627", "Si -1.930 2.718 11.550", "Si -0.005 4.079 11.550", "Si -0.006 5.440 13.475", "Si 1.919 6.802 13.474", "Si -1.931 2.718 15.400", "Si -0.006 4.079 15.400", "Si -0.007 5.439 17.327", "Si 1.918 6.801 17.326", "H -1.929 7.306 6.500", "H -3.854 4.936 6.500", "H -5.779 7.306 6.501", "H -3.854 10.380 6.501", "H -1.928 1.861 6.502", "H -0.005 4.937 6.502", "Si -1.932 8.162 19.245", "Si -3.857 4.079 19.245", "Si -3.857 5.440 21.168", "Si -1.932 6.801 21.168", "Si -1.932 8.162 23.090", "Si -3.858 4.078 23.090", "Si -3.858 5.441 25.010", "Si -1.933 6.800 25.010", "Si -1.932 8.163 26.928", "Si -3.859 4.078 26.928", "Si 1.918 2.718 19.253", "Si -3.856 9.524 19.252", "Si 3.843 5.441 21.178", "Si -5.781 6.803 21.180", "Si 1.918 2.720 23.109", "Si -3.856 9.526 23.105", "Si 3.845 5.444 25.032", "Si -5.779 6.807 25.038", "Si 1.922 2.727 26.969", "Si -3.851 9.534 26.961", "Si -1.932 2.717 19.252", "Si -0.007 4.079 19.253", "Si -0.008 5.438 21.181", "Si 1.917 6.800 21.178", "Si -1.934 2.715 23.105", "Si -0.009 4.077 23.109", "Si -0.011 5.434 25.038", "Si 1.914 6.797 25.032", "Si -1.941 2.706 26.961", "Si -0.015 4.069 26.969", "Si -3.862 5.448 28.839", "Si -1.931 6.793 28.839", "Si -1.930 8.166 30.740", "Si -3.863 4.074 30.740", "Si -3.856 5.453 32.639", "Si -1.938 6.787 32.639", "Si -1.979 8.250 34.465", "Si -3.817 3.989 34.465", "Si -0.974 8.842 37.241", "Si -2.158 7.004 36.428", "Si 0.004 0.014 28.887", "Si -5.772 6.827 28.908", "Si 1.944 2.757 30.845", "Si -3.827 9.559 30.819", "Si 0.040 0.091 32.716", "Si -5.726 6.874 32.796", "Si 2.008 2.859 34.716", "Si -3.801 9.745 34.688", "Si -5.414 7.836 37.021", "Si -0.020 5.413 28.908", "Si 1.903 6.782 28.887", "Si -1.967 2.681 30.819", "Si -0.039 4.039 30.845", "Si -0.069 5.366 32.796", "Si 1.865 6.705 32.716", "Si -1.995 2.494 34.688", "Si -0.105 3.936 34.716", "Si -0.383 4.403 37.021", "Si -2.190 1.627 36.955", "Mo -5.230 5.653 38.334", "Si -5.141 5.675 40.923", "Si -2.899 6.119 39.509", "Mo -3.545 10.658 42.209", "Si -5.149 5.666 43.488", "Mo -2.556 3.829 38.359", "Si -2.568 3.867 40.921", "Si -0.334 4.302 39.590", "Mo -0.974 8.842 42.215", "Si -2.575 3.848 43.487", "Mo -0.003 2.035 38.322", "Si -0.007 2.038 40.911", "Si -5.464 7.937 39.590", "Mo 1.596 7.025 42.209", "Si -0.013 2.033 43.492", "Mo -3.242 8.410 38.359", "Si -3.230 8.372 40.921", "Si -0.974 8.842 39.658", "Mo -5.474 7.936 42.212", "Si -3.223 8.391 43.487", "Mo -0.568 6.586 38.334", "Si -0.657 6.564 40.923", "Si -2.225 1.585 39.587", "Mo -2.899 6.119 42.192", "Si -0.650 6.572 43.488", "Mo 1.905 4.759 38.322", "Si 1.908 4.757 40.911", "Si -3.573 10.654 39.587", "Mo -0.325 4.303 42.212", "Si 1.914 4.761 43.492", "Si -3.639 5.235 36.429", "Si -3.608 10.611 36.955", "Si -3.542 10.656 44.826", "Mo 1.913 4.758 46.110", "Si 1.913 4.757 48.728", "Si -3.541 10.656 47.395", "Mo -0.332 4.304 50.020", "Si -0.333 4.304 52.657", "Si 1.913 4.757 51.324", "Si -0.974 8.841 44.827", "Mo -3.220 8.387 46.106", "Si -3.220 8.387 48.728", "Si -0.974 8.841 47.394", "Mo -5.466 7.933 50.020", "Si -5.466 7.933 52.657", "Si -3.220 8.387 51.324", "Si 1.593 7.026 44.826", "Mo -0.654 6.573 46.106", "Si -0.654 6.573 48.728", "Si 1.592 7.026 47.395", "Mo -2.899 6.119 50.019", "Si -2.899 6.118 52.657", "Si -0.653 6.572 51.324", "Si -5.467 7.934 44.827", "Mo -0.012 2.036 46.110", "Si -0.012 2.036 48.728", "Si -5.465 7.934 47.395", "Mo 1.592 7.025 50.021", "Si 1.592 7.026 52.657", "Si -0.012 2.035 51.324", "Si -2.899 6.119 44.822", "Mo -5.144 5.665 46.106", "Si -5.145 5.665 48.728", "Si -2.899 6.119 47.393", "Mo -3.541 10.656 50.021", "Si -3.541 10.655 52.657", "Si -5.145 5.665 51.324", "Si -0.331 4.304 44.827", "Mo -2.578 3.851 46.106", "Si -2.578 3.850 48.728", "Si -0.333 4.304 47.395", "Mo -0.974 8.841 50.018", "Si -0.974 8.841 52.657", "Si -2.578 3.850 51.324"], "doped": ["Si -1.929 8.173 7.604", "Si -3.854 4.068 7.604", "Si -3.854 5.441 9.513", "Si -1.930 6.800 9.513", "Si -1.927 8.169 11.434", "Si -3.851 4.086 11.438", "Si -3.849 5.454 13.358", "Si -1.924 6.815 13.360", "Si -1.922 8.183 15.283", "Si -3.847 4.100 15.285", "Si -3.845 5.468 17.207", "Si -1.919 6.829 17.210", "Si 1.920 2.729 7.605", "Si -3.854 9.513 7.605", "Si 3.845 5.441 9.514", "Si -5.779 6.801 9.514", "Si 1.923 2.725 11.435", "Si -3.851 9.530 11.439", "Si 3.850 5.454 13.360", "Si -5.774 6.816 13.363", "Si 1.928 2.739 15.286", "Si -3.846 9.544 15.288", "Si 3.855 5.467 17.211", "Si -5.769 6.830 17.215", "Si -1.929 2.729 7.605", "Si -0.005 4.069 7.606", "Si -0.005 5.441 9.514", "Si 1.920 6.801 9.514", "Si -1.927 2.725 11.435", "Si -0.002 4.086 11.439", "Si 0.001 5.454 13.360", "Si 1.926 6.815 13.361", "Si -1.922 2.738 15.283", "Si 0.003 4.100 15.287", "Si 0.005 5.467 17.210", "Si 1.930 6.829 17.210", "H -1.929 7.306 6.387", "H -3.854 4.936 6.387", "H -5.779 7.306 6.389", "H -3.854 10.380 6.388", "H -1.928 1.861 6.389", "H -0.005 4.937 6.389", "Si -1.917 8.196 19.132", "Si -3.842 4.114 19.133", "Si -3.840 5.482 21.055", "Si -1.914 6.842 21.058", "Si -1.912 8.210 22.979", "Si -3.838 4.127 22.979", "Si -3.836 5.497 24.899", "Si -1.910 6.855 24.904", "Si -1.907 8.223 26.822", "Si -3.835 4.141 26.820", "Si 1.933 2.753 19.139", "Si -3.841 9.558 19.140", "Si 3.860 5.481 21.065", "Si -5.764 6.845 21.069", "Si 1.938 2.767 22.996", "Si -3.835 9.573 22.995", "Si 3.867 5.497 24.921", "Si -5.758 6.862 24.929", "Si 1.946 2.787 26.860", "Si -3.825 9.593 26.856", "Si -1.917 2.752 19.131", "Si 0.008 4.113 19.139", "Si 0.010 5.480 21.063", "Si 1.935 6.842 21.057", "Si -1.914 2.764 22.976", "Si 0.011 4.126 22.992", "Si 0.013 5.490 24.919", "Si 1.938 6.852 24.898", "Si -1.913 2.772 26.814", "Si 0.012 4.133 26.852", "Si -3.836 5.516 28.735", "Si -1.903 6.862 28.741", "Si -1.898 8.235 30.650", "Si -3.833 4.153 30.642", "Si -3.839 5.552 32.538", "Si -1.902 6.867 32.562", "Si -1.945 8.303 34.421", "Si -3.812 4.111 34.373", "Si -0.941 8.816 37.251", "Si -2.155 7.029 36.383", "Si 0.032 0.075 28.784", "Si -5.748 6.894 28.804", "Si 1.964 2.829 30.744", "Si -3.799 9.623 30.726", "Si 0.068 0.141 32.638", "Si -5.714 6.954 32.702", "Si 2.034 2.893 34.662", "Si -3.778 9.786 34.630", "Si -5.418 7.815 36.984", "Si 0.011 5.489 28.787", "Si 1.936 6.851 28.726", "Si -1.927 2.767 30.629", "Si -0.005 4.127 30.730", "Si -0.017 5.458 32.691", "Si 1.912 6.786 32.488", "Si -1.940 2.698 34.333", "Si -0.040 4.048 34.638", "Si -0.349 4.383 37.004", "In -2.244 1.422 36.527", "Mo -5.236 5.633 38.311", "Si -5.143 5.658 40.918", "Si -2.891 6.092 39.506", "Mo -3.546 10.640 42.211", "Si -5.151 5.653 43.488", "Mo -2.546 3.838 38.353", "Si -2.572 3.852 40.913", "Si -0.328 4.294 39.602", "Mo -0.978 8.827 42.215", "Si -2.579 3.836 43.486", "Mo 0.032 2.035 38.340", "Si -0.014 2.021 40.912", "Si -5.476 7.911 39.597", "Mo 1.596 7.013 42.199", "Si -0.016 2.021 43.492", "Mo -3.250 8.410 38.341", "Si -3.233 8.357 40.916", "Si -0.966 8.814 39.657", "Mo -5.472 7.918 42.216", "Si -3.226 8.375 43.487", "Mo -0.631 6.550 38.365", "Si -0.664 6.546 40.922", "Si -2.244 1.547 39.541", "Mo -2.906 6.106 42.196", "Si -0.654 6.558 43.486", "Mo 1.907 4.674 38.354", "Si 1.906 4.738 40.917", "Si -3.582 10.648 39.585", "Mo -0.332 4.283 42.222", "Si 1.909 4.745 43.492", "Si -3.631 5.248 36.410", "Si -3.624 10.602 36.933", "Si -3.544 10.645 44.826", "Mo 1.911 4.750 46.111", "Si 1.912 4.752 48.728", "Si -3.543 10.648 47.395", "Mo -0.333 4.300 50.021", "Si -0.333 4.304 52.657", "Si 1.913 4.757 51.324", "Si -0.977 8.830 44.827", "Mo -3.222 8.377 46.107", "Si -3.221 8.382 48.728", "Si -0.976 8.833 47.394", "Mo -5.467 7.930 50.020", "Si -5.466 7.933 52.657", "Si -3.220 8.387 51.324", "Si 1.591 7.015 44.823", "Mo -0.656 6.563 46.107", "Si -0.654 6.567 48.728", "Si 1.591 7.018 47.394", "Mo -2.899 6.115 50.019", "Si -2.899 6.118 52.657", "Si -0.653 6.572 51.324", "Si -5.469 7.923 44.827", "Mo -0.014 2.025 46.111", "Si -0.013 2.030 48.728", "Si -5.467 7.926 47.395", "Mo 1.592 7.022 50.020", "Si 1.592 7.026 52.657", "Si -0.012 2.035 51.324", "Si -2.902 6.108 44.821", "Mo -5.146 5.655 46.108", "Si -5.145 5.660 48.728", "Si -2.901 6.111 47.393", "Mo -3.541 10.652 50.021", "Si -3.541 10.655 52.657", "Si -5.145 5.665 51.324", "Si -0.335 4.292 44.826", "Mo -2.581 3.841 46.107", "Si -2.579 3.845 48.728", "Si -0.335 4.296 47.395", "Mo -0.975 8.837 50.019", "Si -0.974 8.841 52.657", "Si -2.578 3.850 51.324"]}, "notes_on_the_results": {"warnings": ["In r²SCAN a site about halfway to the interior of Si differs from the like site there by −0.11 eV, so that reference depends on its depth or its neighbours."]}, "run_times": ["r²SCAN relaxation in our DFT code, 30 runs (175 to 350 atoms): 140 to 490 s each on 16 vCPUs (AMD EPYC).", "search of the dopant's sites with the learned potential PET-MAD (175 atoms): 387 s on 16 vCPUs (Intel Xeon).", "r²SCAN single point in our DFT code, 21 runs (2 to 175 atoms): 3 to 859 s each on 16 vCPUs (AMD EPYC).", "HSE06 single point in our DFT code, 10 runs (175 atoms): 222 to 449 s each on 32 vCPUs (AMD EPYC).", "r²SCAN single point in our DFT code, 5 runs (350 atoms): 245 to 349 s each on 32 vCPUs (AMD EPYC).", "r²SCAN band edges of a bulk crystal in our DFT code, 2 runs (2 atoms): 5 s each on 16 vCPUs (AMD EPYC).", "HSE06 band edges of a bulk crystal in our DFT code (2 atoms): 7 s on 16 vCPUs (AMD EPYC)."]}